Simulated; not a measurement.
{"formula": "Cu3NbS4", "space_group": "P-43m", "property": "vacancy", "of": {"defect": "Cu vacancy", "charge": 0}, "method": {"name": "r²SCAN supercell, relaxed in a fixed cell", "program": "dft", "known_error": "In 25 pure metals the vacancy's energy was 0.3 eV from the measured one on average and up to 1.1 eV off, and five vacancies other than O's in compounds with a gap were 0.2 to 1.1 eV too low; no alloy or metallic compound was checked, and of magnetic compounds only two oxides, whose O vacancies were 0.3 and 0.9 eV too high."}, "notes": ["It is in a supercell of 64 atoms that repeats every 11.0 Å.", "In the compound the chemical potential of Cu is at most its element's, and wherever it is lower, the vacancy costs less by as much.", "This functional tends to spread holes that may really be localised, with a distortion and a deep level, and no starting structure was made to localise a single one.", "Only the neutral defect was calculated, though in a crystal with a gap a charged one may cost less.", "The remaining notes are on the crystal's structure and ground state.", "r²SCAN puts Cu's and Ag's filled d levels too high, so such a compound's gap is typically 0.6 to 1.1 eV too narrow, and can close."], "caution": "Some of these results are doubtful; see the notes after them.", "structure": {"cell": {"a": 5.485}, "sites": [["Cu", "3c", 0, 0.5, 0.5], ["Nb", "1b", 0.5, 0.5, 0.5], ["S", "4e", 0.2568, 0.2568, 0.2568]], "relaxed_in": "r²SCAN", "starting_structure": "a measured one from the Crystallography Open Database"}, "values": {"formation_energy_with_its_atom_put_in_its_element_eV": 1.13, "the_same_with_no_atom_moved_eV": 1.33, "element_as": "fcc Cu (space group Fm-3m)", "change_of_net_moment_muB": null}, "ground_state": {"method": "r²SCAN", "program": "dft", "energy_above_hull_meV_per_atom": 0, "magnetic_order": "none"}, "notes_on_the_results": {"notes": ["Relaxing moves the nearest atoms: 4 S by 0.10 Å outwards; 2 Nb by 0.09 Å inwards.", "It has no moment in this cell, where both spins share an odd number of electrons equally, though a lone vacancy would have at least one unpaired. The crystal's gap in r²SCAN is 1.83 eV, and the vacancy leaves 1.0 holes in the valence band or near it. Electrons or holes crowd the band of so small a cell, and an estimate of that, 0.03 eV, has been taken off the energy.", "A learned potential (PET-OMat) gave DFT its first guess, and found no other low minimum by pushing the atoms around this vacancy."]}, "run_times": {"this_property": ["The learned potential PET-OMat, relaxations of a supercell with a vacancy (63 atoms, 1 defect position): 65 s on 16 vCPUs (AMD EPYC).", "r²SCAN relaxation in a fixed cell, 2 runs (4 k-points, 4 steps): 13 s (64 atoms) and 18 s (63 atoms) on 16 vCPUs (AMD EPYC).", "r²SCAN single point, 2 runs (63 atoms, 4 k-points, spin-polarised): 62 to 72 s each on 4 vCPUs (AMD EPYC).", "r²SCAN single point (63 atoms, 3×3×3 k-mesh): 27 s on 16 vCPUs (AMD EPYC).", "r²SCAN single point, 3 runs: from 6 s (8 atoms, 6×6×6 k-mesh) to 25 s (63 atoms, 4 k-points) on 4 vCPUs, summing to 37 s.", "Together these used 44 vCPU-minutes.", "Its runs, timed or not, include those on the perfect crystal, but not any shared ones behind its element's energy."]}}